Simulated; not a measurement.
{"formula": "GeSbP", "space_group": "Pm", "property": "refractive index and optical absorption", "method": {"name": "r²SCAN+rVV10 by independent particles, moved to HSE06's gap, without excitons, local fields, phonons or spin–orbit coupling", "program": "dft", "known_error": "In our tests on 54 crystals with direct gaps over 1.2 eV, it missed the refractive index measured below the gap by 3% on average, while Abbe numbers were about a quarter too high, and absorption near the edge was often only half the measured."}, "notes": ["If p, d or f levels of Sb form a band edge, spin–orbit coupling mixes them, which can brighten a weak or forbidden transition, though not one that parity forbids, and can shrink the spread between polarisations.", "Coordinates of k are in the reciprocal axes of the conventional cell."], "caution": "Some of these results are doubtful; see the notes after them.", "values": {"refractive_index_at_long_wavelengths": 3.93, "electronic_permittivity": 15.4, "refractive_index_at_589_nm": 4.41, "refractive_index_at_589_nm_by_polarisation": {"at 30° from c": 4.46, "at 41° from a": 4.32, "along b": 4.5}, "birefringence_at_long_wavelengths": 0.755, "birefringence_at_589_nm": 0.188, "abbe_number": null, "onset_of_direct_absorption_at_1_per_μm_eV": 0.67, "onset_above_band_gap_eV": 0.13, "onset_of_direct_absorption_at_10_per_μm_eV": 1.85, "direct_absorption_at_589_nm_per_μm": 22, "efficiency_of_an_ideal_solar_cell_0.5_μm_thick_by_direct_absorption_percent": 15.2}, "structure": {"cell": {"a": 5.907, "b": 3.759, "c": 7.012, "beta": 101.31}, "sites": [["Ge", "1a", 0, 0, 0], ["Ge", "1b", 0.4553, 0.5, 0.8095], ["Sb", "1a", 0.1297, 0, 0.3887], ["Sb", "1b", 0.4925, 0.5, 0.4339], ["P", "1a", 0.5991, 0, 0.0004], ["P", "1b", 0.0549, 0.5, 0.8091]], "relaxed_in": "r²SCAN+rVV10", "starting_structure": "a calculated one from the Alexandria database"}, "ground_state": {"method": "r²SCAN+rVV10", "program": "dft", "energy_above_hull_meV_per_atom": 82, "magnetic_order": "none"}, "notes_on_the_results": {"notes": ["Every transition is moved up by 0.28 eV, which makes the least direct gap 0.65 eV, as in HSE06. The band gap in HSE06 is 0.54 eV, and without phonons nothing is absorbed between the two.", "The transition across r²SCAN+rVV10's least direct gap, at a point near k = (0.13, 0, 0.02), is weak: its Kane energy 2|p|²/m is 0.31 eV, as a mean over polarisations. The first transition at that point whose mean Kane energy is 1 eV or more lies 1.40 eV higher.", "Some polarisation reaches 1 per μm at 0.65 eV, and at 1.45 eV all of them do, a spread of 0.79 eV. The first polarisation lies nearly perpendicular to the ab plane and the last at 8° from a, 78° apart.", "Up to 8 eV, the mean ε₂, smoothed by 0.1 eV, has peaks of 3.4 at 0.9 eV and 20 at 3.9 eV.", "Light of 589 nm lies above the direct gap, so the index there is the real part of a complex one, which we haven't tested and which can change fast with the wavelength. The mean index doesn't rise from 656 nm to 486, where it is 4.60 and 4.40, so it has no Abbe number.", "Sunlight (AM1.5G) offers 65.4 mA/cm² above the band gap of 0.54 eV, of which a film 500 nm thick on a mirror, with no reflection at its front, absorbs 60.3 by direct transitions. With only the radiative loss of a perfect absorber with that gap, a film's efficiency would be 15.2%.", "Spin–orbit coupling, which is left out, narrows the least direct gap by 0.07 eV, and may move the onsets by as much.", "The onsets share the error of HSE06's gap. In our tests on 27 semiconductors to which it gave under 1 eV, HSE06 missed the measured gap by 0.2 eV on average.", "The remaining notes are on the crystal's structure and ground state.", "In r²SCAN+rVV10, a gap as narrow as this crystal's is often half the real one, or less."]}, "run_times": {"this_property": ["HSE06 single point with band energies, 3 runs (6 atoms, 120 k-points): from 22 s (bands at 9 k-points) to 26 s (bands at 10 k-points) on 16 vCPUs (AMD EPYC), summing to 73 s.", "r²SCAN+rVV10 single point with independent-particle optics (6 atoms, 210 k-points, 105-point k-mesh for the optics, 63 bands, k·p interpolation between the k-points): 34 s on 4 vCPUs (AMD EPYC).", "r²SCAN+rVV10 single point with independent-particle optics (6 atoms, 210 k-points, 1 k-point for the optics, 9 empty bands): 28 s on 4 vCPUs (AMD EPYC).", "Together these used 24 vCPU-minutes."]}}